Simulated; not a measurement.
{"formula": "RbSnVCl6", "space_group": "P312", "property": "refractive index and optical absorption", "method": {"name": "r²SCAN+U+rVV10 by independent particles, moved to HSE06's gap, without excitons, local fields, phonons or spin–orbit coupling", "program": "dft", "known_error": "We have no test on magnets, and in our tests on 54 other crystals with direct gaps over 1.2 eV, it missed the refractive index measured below the gap by 3% on average."}, "notes": ["HSE06 can hold up moments and open a false gap in a compound that is really a metal, as many with one d electron or a mixed valence are.", "The onsets share the error of HSE06's gap. In our tests on 44 magnetic insulators of 3d metals, HSE06 missed the measured gap, mostly an edge of absorption, by 0.7 eV on average, and was usually too wide.", "Coordinates of k are in the reciprocal axes of the conventional cell.", "The remaining notes are on the crystal's structure and ground state.", "In our tests on five chlorides and bromides, the gap in r²SCAN with a U was up to 1.5 eV too narrow.", "r²SCAN+U+rVV10 can choose the wrong magnetic order, or give one to a crystal that really has none."], "caution": "Some of these results are doubtful; see the notes after them.", "values": {"refractive_index_at_long_wavelengths": 1.9, "electronic_permittivity": 3.61, "refractive_index_at_589_nm": 1.37, "refractive_index_at_589_nm_by_polarisation": {"across c": 1.15, "along c": 1.81}, "birefringence_at_long_wavelengths": 0.2, "birefringence_at_589_nm": 0.656, "abbe_number": null, "onset_of_direct_absorption_at_1_per_μm_eV": 1.82, "onset_above_band_gap_eV": 0.02, "onset_of_direct_absorption_at_10_per_μm_eV": 1.89, "direct_absorption_at_589_nm_per_μm": 11, "efficiency_of_an_ideal_solar_cell_0.5_μm_thick_by_direct_absorption_percent": 20.2}, "structure": {"cell": {"a": 6.887, "c": 6.769}, "sites": [["Rb", "1a", 0, 0, 0], ["Sn", "1d", "1/3", "2/3", 0.5], ["V", "1f", "2/3", "1/3", 0.5], ["Cl", "6l", 0.3892, 0.0443, 0.7069]], "relaxed_in": "r²SCAN+U+rVV10 (U = 1 eV on V)", "starting_structure": "a calculated one from the Alexandria database"}, "ground_state": {"method": "r²SCAN+U+rVV10", "program": "dft", "energy_above_hull_meV_per_atom": 87, "magnetic_order": "ferromagnetic", "kind_of_order_is_decided_in_this_method": false}, "notes_on_the_results": {"notes": ["Every transition is moved up by 1.15 eV, which makes the least direct gap 1.82 eV, as in HSE06. That is also its band gap, to within 0.02 eV.", "The transition across r²SCAN+U+rVV10's least direct gap, at a point near k = (0.35, 0.31, 0.07), is weak: its Kane energy 2|p|²/m is 0.14 eV, as a mean over polarisations (0.21 across c and 0.00 along c). No transition at that point up to 3.0 eV higher has a mean Kane energy of 1 eV. But absorption is strong just above that gap, so the transition across the least direct gap doesn't describe the edge.", "Some polarisation reaches 1 per μm at 1.82 eV, but from 3.24 to 3.74 eV none does, and only at 3.79 eV do they all. By axis, it is first reached at 1.82 eV across c and 3.79 eV along c. In between, the strongest absorption falls back to 0.00 per μm, at 3.36 eV.", "Up to 9 eV, the mean ε₂, smoothed by 0.1 eV, has 7 peaks, of which the lowest in energy and the most prominent are 2.9 at 2.0 eV, 1.3 at 3.9 eV, 4.4 at 6.3 eV and 4.2 at 7.8 eV.", "Light of 589 nm lies above the direct gap, so the index there is the real part of a complex one, which we haven't tested and which can change fast with the wavelength. The mean index doesn't rise from 656 nm to 486, where it is 2.59 and 1.79, so it has no Abbe number.", "The mean indices, the absorption, its onsets and the efficiency are from n and k averaged over the three principal polarisations, whose permittivities are the eigenvalues of the complex tensor. The electronic permittivity is the mean of those eigenvalues in the static limit, and so needn't be the mean index squared. At 589 nm the three polarisations have indices of 1.15, 1.15 and 1.81, and coefficients 4πk/λ of 16, 16 and 0.01 per μm. Where the polarisations differ much, a real film or powder can be far from their mean, depending on its grains' size and orientation.", "Sunlight (AM1.5G) offers 19.6 mA/cm² above the band gap of 1.80 eV, of which a film 500 nm thick on a mirror, with no reflection at its front, absorbs 14.7. With only the radiative loss of a perfect absorber with that gap, a film's efficiency would be 20.2%. That is as uncertain as the absorption near the edge.", "The shift exceeds the gap that it corrects, so the strength of the absorption near the edge is uncertain. Where that absorption is strong, the index is uncertain too, even at long wavelengths. In a magnet one shift for all transitions is crude, and those within an ion's own shell, which colour many such crystals, are missing.", "The remaining notes are on the crystal's structure and ground state.", "The magnetic order is undecided, since the lowest states are too close to rank with confidence."]}, "run_times": {"this_property": ["HSE06 single point with band energies (9 atoms, 3×3×3 k-mesh, bands at 6 k-points, spin-polarised): 58 s on 16 vCPUs (Intel Xeon).", "r²SCAN+U+rVV10 single point with independent-particle optics (9 atoms, 150 k-points, 94 bands, k·p interpolation between the k-points, spin-polarised): 3.1 min on 4 vCPUs (Intel Xeon).", "r²SCAN+U+rVV10 single point with independent-particle optics (9 atoms, 150 k-points, 1 k-point for the optics, 20 empty bands, spin-polarised): 3.0 min on 4 vCPUs (Intel Xeon).", "Together these used 40 vCPU-minutes."]}}